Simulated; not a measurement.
{"formula": "Ba2MgAgAu", "space_group": "P4/nmm", "property": "optical response and colour of a metal", "method": {"name": "r²SCAN", "program": "dft", "known_error": "In our tests on 21 metals, its reflectance near 633 nm missed the measured one by 4 percentage points in the median, but by 19 to 28 in copper, TiN and AuAl₂, and in an earlier test by 38 in VN."}, "notes": ["The spectrum is that of independent particles, without local fields or spin–orbit coupling. The free electrons' damping isn't calculated, but taken as 0.1 eV. The transitions between bands are smeared by 0.1 eV, and their lifetimes, which would smooth peaks and dips, are left out.", "A reflectance is a flat surface's at normal incidence, and the colour is that of its mirror reflection in daylight. They and ε are means over polarisations. The film is free-standing and has that mean ε, and the sunlight is AM1.5G. The sphere is far smaller than the wavelength, and a value for a range is a mean over photon energy.", "r²SCAN puts the filled d bands of Ag and Au too high, so any transitions from them begin too low, in a true metal by some tenths of an eV.", "The lowest plasmon is taken as the first energy at which ε₁ rises through zero with an ε₂ under 2, or under 5 if that zero is sharp. The strongest peak of energy loss can lie far higher."], "structure": {"origin_choice": 2, "cell": {"a": 4.674, "c": 15.936}, "sites": [["Ba", "2c", 0.25, 0.25, 0.1887], ["Ba", "2c", 0.25, 0.25, 0.6015], ["Mg", "2a", 0.75, 0.25, 0], ["Ag", "2c", 0.25, 0.25, 0.8978], ["Au", "2c", 0.25, 0.25, 0.3947]], "relaxed_in": "r²SCAN", "starting_structure": "a calculated one from the Alexandria database"}, "values": {"unscreened_plasma_energy_of_free_electrons_eV": 3.11, "least_unscreened_plasma_energy_over_polarisations_eV": 1.51, "polarisation_of_plasmon_and_onset": "across c", "lowest_plasmon_eV": 3.33, "interband_onset_eV": null, "width_of_clear_window_above_plasmon_eV": 0.0, "reflectance_percent": {"450 nm": 69, "550 nm": 78, "633 nm": 77, "650 nm": 76}, "permittivity_at_633_nm": {"ε1": -15, "ε2": 10}, "interband_ε2": {"0.5 eV": 58, "0.75 eV": 39, "1 eV": 31, "1.25 eV": 25, "1.5 eV": 21, "2 eV": 8.4, "3 eV": 1.7, "5 eV": 4.0}, "plasmonic_quality_−ε1/ε2_at_633_nm": 1.4, "colour_CIELAB": {"L*": 91, "a*": -4, "b*": 7, "C*": 8}, "sunlight_absorbed_by_an_opaque_piece_percent": 31, "daylight_through_a_10_nm_film_percent": 50, "width_of_hyperbolic_range_eV": 0.0, "absorption_of_a_small_sphere_in_water_um2_per_um3": {"400 to 700 nm": 63, "700 to 1350 nm": 5.3}, "mean_interband_ε2_from_800_to_2500_nm": 33}, "ground_state": {"method": "r²SCAN", "program": "dft", "energy_above_hull_meV_per_atom": 34, "magnetic_order": "none"}, "notes_on_the_results": {"notes": ["The free electrons' plasma energy is 3.11 eV (3.7 across c and 1.5 along c). The plasmon is given for light polarised across c, where the crystal conducts best. With the transitions between bands, the lowest plasmon lies at 3.33 eV, where that polarisation's ε₁ rises through zero and ε₂, with the free electrons' part, is 1.8. By axis, the lowest plasmons are: 3.33 eV across c and 3.56 eV (a zero at 0.92 eV is too damped) along c.", "Up to 8 eV, the mean ε₂ of the transitions between bands has a local peak of 4.6 at 4.8 eV. For light polarised across c, the ε₂ of the transitions between bands is already over 1 at 0.3 eV, the lowest energy that is looked at, so no onset is given. It is over 1 at the plasmon, so no clear window, in which it would stay under 1, opens there.", "Between 0.5 and 5 eV, a small sphere of it in water absorbs with its most prominent peak at 2.84 eV, where its cross-section for each volume is 153 μm² per μm³ and ε is −3.8 + 1.5i for the polarisation that absorbs most. The sphere's plasmon needs ε₁ near −3.5 and a small ε₂.", "From 0.3 eV, the lowest energy that is looked at, to 0.76 eV, ε₁ is negative for one polarisation and positive for another, and that is the widest of several such stretches. But to count as hyperbolic it has to be larger in size than ε₂ in both, and no such range is 0.05 eV wide. Within that stretch it comes nearest at 0.37 eV, where ε is −70 + 108i across c and 24 + 66i along c."]}, "run_times": {"this_property": ["r²SCAN single point with independent-particle optics (10 atoms, 243 k-points, 183 bands, k·p interpolation between the k-points): 90 s on 4 vCPUs (AMD EPYC)."]}}